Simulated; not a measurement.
{"formula": "K3AgU3S8", "space_group": "R-3m", "property": "magnetic ground state among collinear orders", "method": {"name": "r²SCAN+rVV10", "program": "dft", "known_error": "On compounds of Ce, Yb and the actinides in our tests, it told rightly whether a magnet has a net moment or is an antiferromagnet in 29 of 41, and gave moments to 30 of 43 that have no magnetic order. Its competing phases and elements may have used any of our builds. Put on one zero, their energies agreed within 0.13 meV per atom in nine of ten, but about one magnetic run in fifty ended in another state."}, "notes": ["The moments are spins alone, and a site's is that within a sphere whose radius is about 0.4 of its atom's shortest bond.", "A label such as S1 counts that element's sites, in the structure's order.", "The values with spin–orbit coupling rest on a further run, with no atom moved and the spins started along c. All the others leave it out. A small change in an actinide's spin doesn't show that the coupling matters little.", "A partly filled 5f shell has several states in r²SCAN, and a calculation can end in one that is up to 0.1 eV per atom above the lowest, with another gap and another ranking of the magnetic orders.", "The moments on uranium are the spins alone, without the orbital moment, which opposes the spin and is usually as large or larger. The real moments on uranium, and their order, may be quite different, or they may vanish.", "r²SCAN puts the filled 5f levels of uranium too high and the empty ones too low, so the real gap may be much wider than r²SCAN's."], "caution": "Some of these results are doubtful; see the notes after them.", "structure": {"cell": {"a": 8.015, "c": 21.788}, "sites": [["K", "9d", 0.5, 0, 0.5], ["Ag", "3a", 0, 0, 0], ["U", "9e", 0.5, 0, 0], ["S", "6c", 0, 0, 0.264], ["S", "18h", 0.1579, 0.8421, 0.5994]], "relaxed_in": "r²SCAN+rVV10", "starting_structure": "a calculated one from the Alexandria database"}, "values": {"magnetic_order": "ferromagnetic", "kind_of_order_is_decided_in_this_method": false, "net_moment_μB_per_formula_unit": 6.0, "magnetisation_T": 0.17, "site_moments_μB": {"U": 1.91, "S1": -0.04, "S2": -0.08}, "with_spin_orbit": {"sizes_of_spin_moments_μB": {"U": 1.78}, "net_spin_moment_μB_per_formula_unit": 5.67}, "without_it_on_the_same_k_points": {"sizes_of_spin_moments_μB": {"U": 1.91}, "net_spin_moment_μB_per_formula_unit": 6.0}}, "ground_state": {"method": "r²SCAN+rVV10", "program": "dft", "energy_above_hull_meV_per_atom": 51}, "notes_on_the_results": {"notes": ["By their coarse meshes of k-points, the list's energies can be several meV off.", "The magnetic order is undecided, since the lowest states are too close to rank with confidence. One of them has opposed spins and no net moment, and the values are for another.", "This is the lowest state found from eight collinear starts. The list's distances and energies, per U, are from rougher runs with fewer k-points, on the structure relaxed from parallel spins. With the full k-points, and relaxed only where that promised a gain, the best other state lies within 0.1 meV per U of it. The list leaves out further states, from +40 up."]}}